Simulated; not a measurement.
{"formula": "Ni5Pt6Zn", "space_group": "Cmmm", "property": "electric field gradients and quadrupole couplings", "method": {"name": "r²SCAN", "program": "our DFT code", "known_error": "These runs use our DFT code's usual PAW data, as the ground state did."}, "notes": ["The gradients are for atoms at rest. Vzz is the tensor's principal value of largest size. A coupling is the size of eQVzz/h, for the isotope's tabulated quadrupole moment Q (Stone, IAEA, INDC(NDS)-0833, 2021). A site's number counts its element's sites in the structure's order.", "Spin–orbit coupling is left out, which can move the gradients at and beside Pt. In our tests it moved some heavy elements' by next to nothing, and Bi's in Bi₂Se₃ by over half.", "The gradients are those of the magnetic state, whose order, uneven filling of the orbitals or slight distortion can give a site a gradient or an asymmetry that the structure's symmetry forbids. Where it makes a site's atoms differ, the largest is given. An NQR line leaves out the hyperfine field of that order, which would split it.", "The remaining notes are on the crystal's structure and ground state.", "r²SCAN can give a metal moments that are too large, or that the real one lacks, and can choose the wrong order."], "caution": "Some of these results are doubtful; see the notes after them.", "values": {"sites": {"Ni1": {"Vzz_1e21_V_per_m2": -4.47, "asymmetry": 0.12, "isotope": "61Ni", "quadrupole_coupling_size_MHz": 17.5, "highest_NQR_line_MHz": 8.78}, "Ni2": {"Vzz_1e21_V_per_m2": 3.64, "asymmetry": 0.76, "isotope": "61Ni", "quadrupole_coupling_size_MHz": 14.3, "highest_NQR_line_MHz": 7.79}, "Ni3": {"Vzz_1e21_V_per_m2": 2.57, "asymmetry": 0.14, "isotope": "61Ni", "quadrupole_coupling_size_MHz": 10.1, "highest_NQR_line_MHz": 5.05}, "Pt1": {"Vzz_1e21_V_per_m2": 9.28, "asymmetry": 0.62, "Vzz_axis": "along c"}, "Pt2": {"Vzz_1e21_V_per_m2": 8.36, "asymmetry": 0.31, "Vzz_axis": "along c"}, "Zn": {"Vzz_1e21_V_per_m2": -1.74, "asymmetry": 0.3, "isotope": "67Zn", "quadrupole_coupling_size_MHz": 5.12, "highest_NQR_line_MHz": 1.51}}}, "structure": {"cell": {"a": 3.859, "b": 11.572, "c": 7.147}, "sites": [["Ni", "2a", 0, 0, 0], ["Ni", "4i", 0, 0.3327, 0], ["Ni", "4j", 0, 0.3316, 0.5], ["Pt", "4l", 0, 0.5, 0.2443], ["Pt", "8n", 0, 0.1676, 0.2487], ["Zn", "2d", 0, 0, 0.5]], "relaxed_in": "r²SCAN", "starting_structure": "a calculated one from the Alexandria database"}, "ground_state": {"method": "r²SCAN", "program": "our DFT code", "energy_above_hull_meV_per_atom": 7, "magnetic_order": "ferromagnetic"}, "notes_on_the_results": {"notes": ["By Löwdin's projections in our DFT code, Pt1's d orbitals hold 9.09 electrons, and dxy + dx²−y² − (dxz + dyz)/2 − dz² is −0.09, with z along the axis of Vzz; Pt2's d orbitals hold 9.06 electrons, and dxy + dx²−y² − (dxz + dyz)/2 − dz² is −0.09, with z along the axis of Vzz. These counts move charge from anions to cations, so they compare only between sites with like neighbours, and to about 0.03 electron. A positive imbalance makes Vzz more positive, but uneven p orbitals, which aren't counted, often outweigh it.", "The gradient at Pt1 and Pt2 is what is left of large parts that cancel.", "The gradient at Ni1, Ni2 and Ni3 is less sure than the known error says. In our repeats of gradients over 0.3 × 10²¹ V/m² that passed our other checks, our DFT code's and VASP's sizes differed by over a quarter at 17 of 48 sites of Ni, against 4% of the sites of most other elements.", "At Ni1, Ni2, Ni3 and Zn, a coarser mesh of k-points may change the gradient by up to a quarter, or by 0.04 × 10²¹ V/m² where it is small.", "We haven't compared a gradient at Pt1 and Pt2 with measurement, so the known error doesn't cover it."]}, "run_times": {"this_property": ["Our DFT code, r²SCAN single point with electric field gradients (12 atoms, 1,152 k-points, spin-polarised): 1.7 min on 16 vCPUs (Intel Xeon).", "Our DFT code, r²SCAN single point with electric field gradients on a coarser k-mesh as a check (12 atoms, 540 k-points, spin-polarised): 1.8 min on 4 vCPUs (Intel Xeon).", "Our DFT code, r²SCAN single point (12 atoms, 540 k-points, spin-polarised): 1.7 min on 16 vCPUs (Intel Xeon).", "Together these used 61 vCPU-minutes."]}}